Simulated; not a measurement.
{"material": "amorphous P₁₂Se₈₈", "family": "infrared chalcogenide glasses", "design": {"base": "Se", "second": "P", "second_percent": 12, "third": null, "third_percent": 0, "fourth": null, "fourth_percent": 0}, "nominal_atomic_percent": {"P": 12.0, "Se": 88.0}, "method": "A learned potential (a NEP) cooled 6 melts of about 100 atoms (starting temperature 1200 K) at 0.7 K/ps, under 0.3 GPa, and another, PET-MAD, annealed them. r²SCAN+rVV10 then relaxed each glass's atoms and volume at 0 K. The melts were cooled under a load, which was chosen to bring six trial glasses near their measured densities. So fast a quench leaves more disorder than a real glass has, and the composition may really crystallise or unmix. VASP then calculated the cells in r²SCAN+rVV10 at one k-point, without spin. A cell counts as relaxed if no force is over 0.15 eV/Å. A learned potential proposes how the ions follow a strain or a field, and directions in which it slides are pinned. That can leave one cell's modulus a fifth too high. The moduli are Voigt's averages, an upper bound. Neighbours are counted within 0.4 Å of the sum of their covalent radii but not across four-membered rings, and their means are over the atoms. The mean bond length averages each kind of bond's median. The formation energy is from the elements' crystals and molecules, whose runs had their own cutoff and k-meshes, with no correction. The electrons' responses are plain r²SCAN's. The spectrum is of independent electrons on a finer mesh, with the empty bands raised by HSE06's shift. Tauc's line is fitted where α is 100,000 to 400,000 per cm. The index is at 1550 nm, from that spectrum alone. The index leaves out the defects' absorption, below the Tauc gap or under 0.25 eV in r²SCAN. A nearly gapless cell's index can be a fifth from the others'.", "check_against_measurements": {"summary": "Against measurements on chalcogenide films and glasses, this method's mean error, and its root-mean-square error in a change, were: density 3% low and 4% (32 cases, and 1 with no value); Young's modulus 14% low and 20% (32 cases); index 7% high and 11% (18 cases); dielectric constant κ 4% high and 24% (8 cases, and 2 with no value); Tauc gap 22% low and 29% (27 cases). Over amorphous materials of all sorts, they were 1% high and 2% for 50 bond lengths, and 1% high and 13% for 53 coordination numbers. Between like materials the Tauc gap did no better than predicting no change. There were too few cases to judge dielectric constant κ. No formation energy or thermal conductivity was compared.", "properties": {"density": {"bar": "met", "least_change_taken_as_resolved": "10%"}, "Young's modulus": {"bar": "missed, with an error in a change of 20%, against a bar of 13% and 44% for predicting no change", "least_change_taken_as_resolved": "22%"}, "refractive index": {"bar": "missed, with an error in a change of 11%, against a bar of 3.5% and 22% for predicting no change", "least_change_taken_as_resolved": "13%"}, "mean bond length": {"bar": "missed, with an error in a change of 2.7% among films, against a bar of 2% and 22% for predicting no change", "least_change_taken_as_resolved": "4%"}, "mean coordination number": {"bar": "missed, with an error in a change of 13% (15% among films), against a bar of 10% and 69% for predicting no change", "least_change_taken_as_resolved": "17%"}}, "failed": {"Tauc gap, between like materials": "an error in a change of 29%, against a bar of 9% and 24% for predicting no change"}}, "remarks": ["Tauc's line is fitted to the cells' mean r²SCAN spectrum of independent electrons, raised by that much, where α is 100,000 to 400,000 cm⁻¹."], "density_g_per_cm3": {"mean": 4.005, "standard_error": 0.015, "cells": 6}, "youngs_modulus_gpa": {"mean": 12.411, "standard_error": 0.56, "cells": 6}, "refractive_index": {"mean": 2.663, "standard_error": 0.012, "cells": 4}, "static_dielectric_constant": {"mean": 8.642, "standard_error": 0.222, "cells": 3}, "tauc_gap_ev": {"mean": 1.525, "standard_error": 0.049, "cells": 4}, "mean_coordination": {"mean": 2.123, "standard_error": 0.008, "cells": 6}, "mean_bond_length_angstrom": {"mean": 2.33, "standard_error": 0.001, "cells": 6}, "formation_energy_ev_per_atom": {"mean": 0.07, "standard_error": 0.003, "cells": 6}, "reuss_lower_bound_on_youngs_modulus_gpa": 10.43, "neighbours": {"P": {"P": {"number": 0.028, "median_distance_angstrom": 2.205}, "Se": {"number": 3.361, "median_distance_angstrom": 2.286}}, "Se": {"P": {"number": 0.458, "median_distance_angstrom": 2.286}, "Se": {"number": 1.492, "median_distance_angstrom": 2.357}}}, "spectrum": {"note": "Near and below the gap it includes the defect states that so fast a quench leaves.", "photon_energy_ev": [0.5, 1.0, 1.5, 2.0, 2.5, 3.0, 3.5, 4.0, 4.5], "epsilon_2": [0.0, 0.758, 0.373, 1.712, 4.524, 6.896, 7.754, 7.714, 7.327]}, "notes_on_the_results": {"remarks": ["Cell 2 gave no response to a field. Its gap in r²SCAN is under 0.25 eV, which is too narrow for a finite field.", "HSE06's highest filled and lowest empty levels at Γ, which may be a defect's, lie 1.20, 0.22, 1.78, 1.56 eV apart in the cells. It puts the six levels on each side of the gap 0.56 eV further apart, on average, than r²SCAN does.", "The cells' own indices are 2.679, 2.633, 2.656, 2.684, and those cells' mean density is 3.999 g/cm³."]}, "run_times": ["melt and quench on a learned NEP in LAMMPS, and an anneal on PET-MAD-S 1.6, 6 runs (100 atoms): 670 to 850 s each on 4 vCPUs (AMD EPYC, Intel Xeon).", "r²SCAN+rVV10 relaxation in VASP, 6 runs (100 atoms): 562 to 2,171 s each on 16 vCPUs (AMD EPYC, Intel Xeon).", "r²SCAN response to a field in VASP, 3 runs (100 atoms): 1,167 to 2,875 s each on 16 vCPUs (AMD EPYC, Intel Xeon).", "r²SCAN+rVV10 force constants in VASP, 3 runs (100 atoms): 507 to 814 s each on 16 vCPUs (AMD EPYC, Intel Xeon).", "r²SCAN+rVV10 elastic constants in VASP, 6 runs (100 atoms): 789 to 1,427 s each on 16 vCPUs (AMD EPYC, Intel Xeon).", "HSE06 levels in VASP, 4 runs (100 atoms): 198 to 231 s each on 16 vCPUs (AMD EPYC, Intel Xeon).", "r²SCAN optical spectrum in VASP, 4 runs (100 atoms): 584 to 951 s each on 16 vCPUs (AMD EPYC, Intel Xeon).", "r²SCAN response to a field in VASP, with no result: 139 s on 16 vCPUs (AMD EPYC)."]}